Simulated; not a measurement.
{"formula": "Ti4FeCo", "space_group": "Cmmm", "property": "magnetic moments under pressure", "method": {"name": "r²SCAN, from cells of slightly less and more volume with the shape and atoms relaxed, at 0 K", "program": "dft", "known_error": "In our tests of r²SCAN on three strongly magnetic metals, the net moment's fall with pressure was within 12% of the measured one in two of them, but three times too small in YFe₂, and in 29 crystals whose d ln m/d ln V was 1 or more, another meta-GGA found no magnetic order in half, and typically differed by a factor of two in the rest."}, "notes": ["The remaining notes are on the crystal's structure and ground state.", "r²SCAN puts the magnetic metals Cr, Fe and Co too low in energy beside many of their compounds, so one that has been made can seem unstable, most of all where that element is among its competing phases.", "r²SCAN can give a metal moments that are too large, or that the real one lacks, and can choose the wrong order."], "structure": {"cell": {"a": 4.253, "b": 9.605, "c": 4.242}, "sites": [["Ti", "4i", 0, 0.3469, 0], ["Ti", "4j", 0, 0.1519, 0.5], ["Fe", "2a", 0, 0, 0], ["Co", "2c", 0.5, 0, 0.5]], "relaxed_in": "r²SCAN", "starting_structure": "a calculated one from the Alexandria database"}, "values": {"log_moment_slope_with_log_volume": 3.22, "hydrostatic_bulk_modulus_GPa": 133}, "ground_state": {"method": "r²SCAN", "program": "dft", "energy_above_hull_meV_per_atom": 40, "magnetic_order": "ferromagnetic"}, "notes_on_the_results": {"notes": ["With 2% less and more volume (steps of 0.02 in ln V), and the shape and atoms relaxed, in the same magnetic order, the pressure changes by +2.77 and −2.56 GPa, which is a bulk modulus of 133 GPa. Each 1% of volume changes a by 0.32%, b by 0.36% and c by 0.32%.", "The integral of the spin density's size, which is 0.70 μB per atom, changes by −6.44% when squeezed and by +6.42% when stretched, so d ln m/d ln V is 3.22. The net moment changes by +0.012 and −0.013 μB per formula unit."]}, "run_times": {"this_property": ["r²SCAN relaxation in a fixed cell, 6 runs (6 atoms, 1,024 k-points, spin-polarised): from 18 s to 2.3 min (both of those: 3 steps) on 16 vCPUs (Intel Xeon), summing to 4.9 min."]}}